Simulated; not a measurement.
{"material": "amorphous SiO₂/largely crystalline HfO₂ with an oxide layer of 50% B and 50% In", "family": "dipole layers between amorphous silica and largely crystalline hafnia", "design": {"dopant": "B", "codopant": "In", "share": 50}, "added_cations_1e14_per_cm2": {"B": 3.63, "In": 3.63}, "method": "Learned potentials made this structure. NEP89 quenched the two films, and PET-MAD relaxed them, and then, with every mass set to 25 u, melted the middle of the stack at 5000 K, held it at 3200 K for 4.5 ps, cooled it to 1400 K in 9 ps and then to 100 K, and relaxed it. r²SCAN at 500 eV (PAW, Γ point, dipole correction) then relaxed it for up to 12 steps, towards 0.12 eV/Å. Atoms tagged 0 stayed where the potentials put them, and those tagged 2 moved as one body. The undoped stacks' and crystalline oxides' values were calculated beforehand in the DFT code, with the same PAW files. A threshold shift is the vacuum step of a blank, which is the same stack with a layer of HfO₂, less this stack's.", "check_against_measurements": "This method missed its check: for six elements, differences between mean shifts were 0.32 V off, where 0.25 was allowed and predicting no change gives 0.44. That supports a large change's direction, and not its size. The other quantities are unchecked. No measured shift was compared for B. No measured shift was compared for In.", "limits": "There is no silicon channel, gate metal or fixed charge, and the layer was put at the interface by hand. The potentials have no explicit long-range electrostatics. PET-MAD's energies favour large dipoles more than r²SCAN's do, so it probably exaggerates differences between layers. The slab's free faces can set its gap. The melt's height is fixed by an assumed volume for each oxide, which the added thickness mostly repeats.", "note": "This is one small glass. Its step scatters from glass to glass by 0.6 to 1.2 V, depending on the layer, so only the mean of many is a prediction. A state's shares are as the DFT code divides it among the atoms, and another division would give other shares.", "zero_of_the_shifts": "The blank only adds HfO₂ to HfO₂, which should shift nothing, yet its vacuum step lies 0.26 ± 0.05 V from that of the stack with no layer, for an unknown cause. So the zero of these shifts is unsure by about that much, and those from the blank were mostly more negative than the measured ones. This layer's mean shift is negative from the blank and positive from the stack with no layer, so the calculation doesn't show which way it moves a threshold.", "threshold_shift_of_all_cells_V": {"mean": -0.071, "standard_error": 0.074, "cells": 126, "mean_from_the_stack_with_no_layer": 0.189}, "r2SCAN": {"vacuum_step_hafnia_less_silica_eV": 0.109, "slab_gap_eV": 3.528, "highest_filled_state_shares": {"O": 0.96, "Si": 0.0, "Hf": 0.03, "In": 0.0, "B": 0.0}, "lowest_empty_state_shares": {"O": 0.64, "Si": 0.26, "Hf": 0.02, "In": 0.07, "B": 0.01}, "threshold_shift_V": -0.843, "largest_force_left_eV_per_angstrom": 0.106, "dopants": {"B": {"effective_coordination_number": 2.97, "oxygen_bond_angstrom": 1.381, "share_of_its_oxygens_on_Si": 0.33, "share_of_its_oxygens_on_Hf": 0.5}, "In": {"effective_coordination_number": 5.23, "oxygen_bond_angstrom": 2.14, "share_of_its_oxygens_on_Si": 0.4, "share_of_its_oxygens_on_Hf": 0.65}}, "Si_O_Si_bridges": 40, "oxygens_on_one_Si": 15, "O_O_bonds": 0}, "structure_from_the_learned_potentials": {"cell_angstrom": [10.5, 10.5, 29.0], "elements": "O O Si O O O O O O O Si O O O Si Si O O Si Si O O Si Si O O Si O Si Si O Si Si Si Si Si O Si Si O Si O Si O O O O O Si O O O O O O Si O O O O O O O Si O O Si O O O O O O Hf Hf Hf O O O Hf O O O O O Hf O O O Hf Hf Hf O O O Hf O O O O O Hf O O O O O O O Hf O O O O Hf O Hf O O Hf Hf O O O Hf O O O O O Hf O Hf Hf Hf Hf O Hf O O O Hf O Hf O O O In B O O B O In O O B In In B O O O O", "tags": "10100010110100101111011010000011100011111111101011110000100000100001011122112221211122111112122221211212212122121111121221112222222111121112222111111111111111111111", "positions_angstrom": [[8.415, 8.644, 10.138], [10.096, 2.97, 6.186], [2.83, 9.31, 10.582], [10.276, 7.886, 8.309], [8.275, 9.634, 7.666], [0.673, 5.413, 7.428], [8.57, 5.309, 10.217], [6.567, 9.819, 5.521], [1.167, 6.413, 9.892], [0.785, 0.943, 15.202], [7.968, 6.648, 6.535], [8.357, 3.469, 16.06], [10.433, 0.871, 7.731], [6.603, 4.826, 8.527], [6.776, 6.281, 16.201], [10.237, 1.318, 6.176], [6.08, 2.279, 15.355], [7.985, 7.346, 16.227], [8.755, 2.365, 12.754], [1.676, 5.028, 10.554], [8.426, 7.992, 5.679], [3.467, 2.722, 11.301], [7.146, 3.488, 15.033], [3.906, 7.888, 8.085], [2.103, 5.529, 14.507], [9.047, 0.356, 5.552], [1.273, 0.52, 8.562], [5.052, 3.951, 6.706], [8.095, 9.594, 6.053], [8.754, 8.41, 8.618], [6.491, 5.026, 15.131], [7.088, 8.377, 11.103], [3.091, 2.776, 9.735], [2.573, 0.771, 6.022], [4.541, 2.48, 7.156], [5.128, 10.182, 6.186], [8.513, 0.794, 12.852], [3.129, 3.662, 12.62], [0.89, 2.375, 14.462], [0.778, 3.376, 15.828], [7.301, 5.914, 9.508], [7.497, 8.246, 12.622], [5.846, 0.972, 16.291], [2.618, 4.31, 9.432], [2.425, 5.013, 11.955], [2.347, 10.496, 7.457], [6.033, 9.566, 10.812], [4.578, 6.407, 7.936], [9.432, 3.891, 10.201], [0.36, 4.136, 10.836], [6.51, 6.957, 10.397], [8.721, 2.8, 11.136], [7.896, 7.128, 8.104], [5.435, 1.147, 6.868], [3.135, 2.264, 6.36], [9.962, 4.317, 7.148], [10.178, 2.712, 13.443], [4.354, 2.448, 8.763], [2.32, 7.533, 7.846], [6.473, 6.124, 6.178], [8.878, 5.3, 6.425], [1.109, 0.936, 5.341], [3.807, 8.418, 9.597], [0.96, 6.769, 8.322], [9.624, 3.639, 8.595], [4.681, 8.892, 7.071], [5.628, 5.337, 7.329], [1.809, 1.875, 9.269], [3.78, 10.468, 5.262], [2.216, 2.736, 13.606], [4.398, 4.249, 13.394], [1.49, 9.883, 9.762], [5.769, 5.681, 21.727], [7.024, 2.179, 23.309], [0.641, 5.712, 19.592], [3.45, 0.406, 18.316], [8.492, 5.684, 21.914], [5.77, 2.18, 21.727], [5.732, 0.431, 23.683], [6.019, 9.105, 19.67], [5.73, 7.436, 23.683], [1.896, 7.54, 19.677], [6.49, 1.209, 17.756], [10.19, 8.848, 17.815], [0.477, 3.932, 23.675], [9.608, 7.432, 22.202], [2.654, 9.319, 14.227], [2.912, 7.314, 16.322], [7.146, 3.759, 19.432], [1.21, 6.167, 16.047], [5.941, 2.137, 19.573], [7.026, 9.178, 23.309], [7.14, 7.332, 19.539], [3.244, 2.182, 21.923], [5.772, 9.177, 21.725], [9.606, 3.932, 22.201], [0.478, 0.431, 23.676], [9.876, 7.429, 20.033], [8.494, 9.181, 21.915], [4.702, 3.949, 20.095], [7.234, 0.537, 20.193], [4.356, 7.434, 22.213], [7.03, 5.584, 17.676], [8.173, 7.43, 23.732], [2.918, 3.932, 23.735], [1.786, 0.536, 19.681], [5.73, 3.934, 23.684], [4.67, 7.495, 20.133], [8.171, 3.932, 23.727], [1.769, 9.181, 23.308], [9.895, 3.975, 20.036], [0.476, 7.432, 23.676], [1.938, 3.94, 19.781], [0.28, 7.705, 15.405], [6.021, 5.595, 19.594], [4.631, 0.33, 20.041], [0.797, 2.356, 19.632], [0.52, 5.676, 21.719], [1.962, 2.31, 17.676], [1.77, 5.68, 23.307], [7.025, 5.682, 23.308], [4.498, 5.79, 18.342], [3.997, 7.525, 13.611], [4.67, 9.09, 18.135], [9.607, 0.433, 22.203], [3.242, 9.184, 21.923], [2.918, 0.432, 23.738], [3.242, 5.683, 21.921], [0.517, 2.18, 21.721], [8.173, 0.43, 23.73], [4.358, 0.433, 22.214], [9.618, 0.272, 19.927], [0.728, 9.209, 19.447], [3.37, 7.466, 18.307], [8.704, 7.556, 18.113], [4.358, 3.934, 22.212], [1.933, 5.643, 17.972], [4.065, 5.616, 14.81], [9.876, 5.787, 17.919], [0.519, 9.177, 21.721], [8.49, 2.181, 21.914], [1.771, 2.181, 23.307], [2.916, 7.432, 23.736], [3.41, 4.046, 18.203], [3.798, 4.354, 16.311], [4.256, 0.459, 16.352], [5.253, 10.294, 12.957], [8.63, 4.002, 17.991], [0.8, 2.666, 17.009], [6.434, 10.087, 15.538], [7.62, 3.264, 13.493], [5.049, 10.144, 11.642], [2.12, 9.446, 17.724], [7.207, 10.021, 13.622], [3.845, 10.49, 11.042], [5.396, 7.07, 15.876], [3.003, 8.398, 13.233], [4.497, 8.953, 15.313], [1.104, 9.5, 15.74], [8.305, 10.481, 19.549], [4.311, 2.254, 18.364], [7.905, 9.475, 18.712], [10.209, 2.521, 17.856], [2.471, 8.481, 11.94]]}, "structure_after_r2SCAN": {"cell_angstrom": [10.5, 10.5, 29.0], "elements": "O O Si O O O O O O O Si O O O Si Si O O Si Si O O Si Si O O Si O Si Si O Si Si Si Si Si O Si Si O Si O Si O O O O O Si O O O O O O Si O O O O O O O Si O O Si O O O O O O Hf Hf Hf O O O Hf O O O O O Hf O O O Hf Hf Hf O O O Hf O O O O O Hf O O O O O O O Hf O O O O Hf O Hf O O Hf Hf O O O Hf O O O O O Hf O Hf Hf Hf Hf O Hf O O O Hf O Hf O O O In B O O B O In O O B In In B O O O O", "tags": "10100010110100101111011010000011100011111111101011110000100000100001011122112221211122111112122221211212212122121111121221112222222111121112222111111111111111111111", "positions_angstrom": [[8.408, 8.632, 10.135], [10.096, 2.97, 6.186], [2.831, 9.421, 10.474], [10.276, 7.886, 8.309], [8.275, 9.634, 7.666], [0.673, 5.413, 7.428], [8.574, 5.339, 10.204], [6.567, 9.819, 5.521], [1.161, 6.446, 9.88], [0.842, 1.446, 15.292], [7.968, 6.648, 6.535], [8.371, 3.808, 15.832], [10.433, 0.871, 7.731], [6.603, 4.826, 8.527], [6.874, 6.715, 15.894], [10.237, 1.318, 6.176], [6.036, 2.76, 15.107], [8.042, 7.824, 15.902], [8.829, 2.536, 12.707], [1.69, 5.054, 10.484], [8.426, 7.992, 5.679], [3.54, 2.835, 11.269], [7.184, 3.88, 14.787], [3.906, 7.888, 8.085], [2.248, 6.071, 14.156], [9.047, 0.356, 5.552], [1.273, 0.52, 8.562], [5.052, 3.951, 6.706], [8.095, 9.594, 6.053], [8.754, 8.41, 8.618], [6.626, 5.456, 14.82], [6.994, 8.458, 10.995], [3.092, 2.782, 9.724], [2.573, 0.771, 6.022], [4.541, 2.48, 7.156], [5.128, 10.182, 6.186], [8.631, 0.992, 13.011], [3.272, 3.861, 12.535], [0.964, 2.77, 14.354], [0.827, 3.894, 15.612], [7.286, 5.921, 9.513], [7.27, 8.45, 12.545], [5.77, 1.448, 16.017], [2.574, 4.292, 9.346], [2.522, 5.138, 11.817], [2.347, 10.496, 7.457], [6.006, 9.627, 10.483], [4.578, 6.407, 7.936], [9.451, 3.927, 10.184], [0.375, 4.19, 10.818], [6.475, 6.983, 10.358], [8.76, 2.793, 11.061], [7.896, 7.128, 8.104], [5.435, 1.147, 6.868], [3.135, 2.264, 6.36], [9.962, 4.317, 7.148], [10.278, 2.974, 13.285], [4.354, 2.448, 8.763], [2.32, 7.533, 7.846], [6.473, 6.124, 6.178], [8.878, 5.3, 6.425], [1.109, 0.936, 5.341], [3.766, 8.373, 9.609], [0.96, 6.769, 8.322], [9.624, 3.639, 8.595], [4.681, 8.892, 7.071], [5.628, 5.337, 7.329], [1.815, 1.862, 9.289], [3.78, 10.468, 5.262], [2.343, 3.019, 13.566], [4.535, 4.551, 13.223], [1.426, 9.861, 9.705], [5.775, 6.204, 21.415], [7.03, 2.702, 22.997], [0.646, 6.226, 19.299], [3.418, 0.972, 18.035], [8.498, 6.206, 21.602], [5.775, 2.702, 21.415], [5.738, 0.953, 23.372], [6.029, 9.635, 19.324], [5.736, 7.958, 23.371], [1.869, 8.028, 19.468], [6.443, 1.628, 17.478], [10.229, 9.392, 17.482], [0.483, 4.454, 23.363], [9.614, 7.954, 21.89], [2.654, 9.777, 14.17], [2.984, 7.789, 16.105], [7.169, 4.238, 19.133], [1.341, 6.556, 15.75], [5.96, 2.63, 19.272], [7.032, 9.7, 22.997], [7.125, 7.843, 19.181], [3.25, 2.705, 21.611], [5.778, 9.699, 21.413], [9.612, 4.454, 21.889], [0.484, 0.953, 23.364], [9.857, 7.957, 19.702], [8.5, 9.703, 21.603], [4.725, 4.467, 19.798], [7.252, 1.042, 19.882], [4.362, 7.957, 21.901], [7.124, 6.039, 17.372], [8.179, 7.952, 23.42], [2.924, 4.454, 23.423], [1.781, 1.042, 19.422], [5.736, 4.456, 23.372], [4.653, 8.075, 19.824], [8.177, 4.454, 23.415], [1.774, 9.703, 22.996], [9.893, 4.48, 19.722], [0.482, 7.954, 23.364], [1.944, 4.455, 19.503], [0.334, 8.056, 15.168], [6.085, 6.07, 19.289], [4.626, 0.824, 19.712], [0.811, 2.861, 19.352], [0.526, 6.198, 21.407], [1.997, 2.779, 17.438], [1.776, 6.202, 22.995], [7.031, 6.204, 22.996], [4.556, 6.297, 18.078], [4.125, 8.09, 13.501], [4.726, 9.549, 17.734], [9.613, 0.955, 21.891], [3.247, 9.706, 21.611], [2.923, 0.954, 23.426], [3.248, 6.206, 21.609], [0.522, 2.702, 21.409], [8.179, 0.952, 23.418], [4.364, 0.955, 21.902], [9.63, 0.77, 19.628], [0.736, 9.722, 19.182], [3.364, 7.948, 18.123], [8.739, 8.068, 17.794], [4.364, 4.456, 21.9], [1.987, 6.18, 17.739], [4.185, 6.063, 14.513], [9.912, 6.283, 17.621], [0.524, 9.699, 21.409], [8.496, 2.703, 21.602], [1.776, 2.703, 22.995], [2.922, 7.954, 23.424], [3.437, 4.573, 17.964], [3.758, 4.91, 16.052], [4.169, 1.019, 16.102], [5.392, 10.952, 12.393], [8.696, 4.476, 17.709], [0.822, 3.064, 16.743], [6.276, 10.536, 15.264], [7.708, 3.558, 13.283], [5.106, 10.457, 11.198], [2.179, 9.871, 17.553], [7.072, 10.317, 13.385], [3.857, 10.676, 10.607], [5.471, 7.446, 15.631], [3.044, 8.876, 13.188], [4.43, 9.332, 15.39], [1.018, 9.898, 15.624], [8.324, 10.98, 19.242], [4.339, 2.789, 18.08], [7.941, 9.976, 18.397], [10.226, 2.948, 17.584], [2.456, 8.86, 11.93]]}, "run_times": ["melt and quench of 2 cells with the learned potential PET-MAD, 64 runs (164 atoms): 2,041 to 6,182 s each on 4 vCPUs (AMD EPYC, Intel Xeon).", "r²SCAN relaxation, 128 runs (164 atoms): 115 to 1,090 s each on 16 vCPUs (AMD EPYC, Intel Xeon).", "HSE06 single point, 4 runs (164 atoms): 442 to 849 s each on 16 vCPUs (AMD EPYC, Intel Xeon)."]}